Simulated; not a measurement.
{"formula": "RbGd3F10", "space_group": "P6_3mc", "property": "band gap", "method": {"name": "HSE06, without phonons or spin–orbit coupling", "program": "dft", "known_error": "In our tests on 19 halides to which it gave over 6 eV, HSE06 was 2 eV narrower than the measured gap on average."}, "notes": ["HSE06 with spin–orbit coupling isn't set up here for magnets.", "The remaining notes are on the crystal's structure and ground state.", "r²SCAN can choose the wrong magnetic order, or give one to a crystal that really has none."], "caution": "The crystal's structure or ground state is in some doubt; see the notes after the results.", "structure": {"cell": {"a": 8.334, "c": 13.619}, "sites": [["Rb", "2a", 0, 0, 0], ["Rb", "2b", "1/3", "2/3", 0.2528], ["Gd", "6c", 0.1741, 0.8259, 0.7466], ["Gd", "6c", 0.4939, 0.5061, 0.507], ["F", "2b", "1/3", "2/3", 0.4617], ["F", "2b", "1/3", "2/3", 0.7956], ["F", "6c", 0.1103, 0.8897, 0.2133], ["F", "6c", 0.1842, 0.8158, 0.5709], ["F", "6c", 0.222, 0.778, 0.0442], ["F", "6c", 0.4807, 0.5193, 0.682], ["F", "12d", 0.0028, 0.3373, 0.8767]], "relaxed_in": "r²SCAN", "starting_structure": "a measured one from the Crystallography Open Database"}, "values": {"band_gap_eV": 9.2, "gap_type": "direct", "valence_top_at": "Γ", "conduction_bottom_at": "Γ", "least_direct_gap_eV": 9.2, "band_gap_with_spin_orbit_eV": null}, "ground_state": {"method": "r²SCAN", "program": "dft", "energy_above_hull_meV_per_atom": 0, "band_gap_eV": 6.39, "magnetic_order": "antiferromagnetic", "kind_of_order_is_decided_in_this_method": false}, "notes_on_the_results": {"notes": ["The remaining notes are on the crystal's structure and ground state.", "The magnetic order is undecided, since the lowest states are too close to rank with confidence."]}, "run_times": {"this_property": ["HSE06 single point (56 atoms, 2×2×2 k-mesh, spin-polarised): 54 s on 32 vCPUs (AMD EPYC)."]}}